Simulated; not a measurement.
{"material": "amorphous SiO₂/largely crystalline HfO₂ with an oxide layer of Ti, at 10.9×10¹⁴ cations/cm²", "family": "thinner and thicker dipole layers between amorphous silica and largely crystalline hafnia", "design": {"dopant": "Ti", "codopant": null, "share": 50, "cations": 12}, "added_cations_1e14_per_cm2": {"Ti": 10.88}, "method": "Learned potentials made this structure. NEP89 quenched the two films, and PET-MAD relaxed them, and then, with every mass set to 25 u, melted the middle of the stack at 5000 K, held it at 3200 K for 4.5 ps, cooled it to 1400 K in 9 ps and then to 100 K, and relaxed it. r²SCAN at 500 eV (PAW, Γ point, dipole correction) then relaxed it for up to 12 steps, towards 0.12 eV/Å. Atoms tagged 0 stayed where the potentials put them, and those tagged 2 moved as one body. The undoped stacks' and crystalline oxides' values were calculated beforehand in the DFT code, with the same PAW files. A threshold shift is the vacuum step of a blank, which is the same stack with a layer of HfO₂, less this stack's. The blank's layer has as many cations as this one. What HSE06 adds to the blank is taken from a blank with eight. No cell was tested for whether bonds still join the silica to the hafnia.", "check_against_measurements": "At this dose the method failed its check. With La, Al and Y, mean shifts from the blank were 0.37 V off, where predicting no shift gives 0.29, though the three came out in the measured order. From the stack with no layer, which wasn't the check's zero, they were 0.20 V off. The measured values were interpolated or scaled from other doses, and the other elements and quantities are unchecked at this one. Measured with Ti alone, in other stacks: about +0.25 V for 1 nm of its oxide (Maeng et al., Applied Physics Letters 96, 082905, 2010).", "limits": "There is no silicon channel, gate metal or fixed charge, and the layer was put at the interface by hand. The potentials have no explicit long-range electrostatics. PET-MAD's energies favour large dipoles more than r²SCAN's do, so it probably exaggerates differences between layers. The slab's free faces can set its gap. The melt's height is fixed by an assumed volume for each oxide, which the added thickness mostly repeats.", "note": "This is one small glass. Its step scatters from glass to glass by 0.6 to 1.2 V, depending on the layer, so only the mean of many is a prediction. A state's shares are as the DFT code divides it among the atoms, and another division would give other shares.", "zero_of_the_shifts": "The blank only adds HfO₂ to HfO₂, which should shift nothing, yet its vacuum step lies 0.41 ± 0.05 V from that of the stack with no layer, for an unknown cause. So the zero of these shifts is unsure by about that much, and those from the blank were mostly more negative than the measured ones. This layer's mean shift is negative from the blank and positive from the stack with no layer, so the calculation doesn't show which way it moves a threshold.", "threshold_shift_of_all_cells_V": {"mean": -0.198, "standard_error": 0.073, "cells": 126, "mean_from_the_stack_with_no_layer": 0.211}, "left_out_of_the_mean_because": "the gap was under 0.2 eV", "r2SCAN": {"vacuum_step_hafnia_less_silica_eV": -2.464, "slab_gap_eV": 0.034, "highest_filled_state_shares": {"Si": 0.05, "O": 0.94, "Hf": 0.0, "Ti": 0.01}, "lowest_empty_state_shares": {"Si": 0.0, "O": 0.22, "Hf": 0.03, "Ti": 0.75}, "threshold_shift_V": 0.667, "largest_force_left_eV_per_angstrom": 0.079, "dopants": {"Ti": {"effective_coordination_number": 4.61, "oxygen_bond_angstrom": 1.887, "share_of_its_oxygens_on_Si": 0.35, "share_of_its_oxygens_on_Hf": 0.55}}, "Si_O_Si_bridges": 40, "oxygens_on_one_Si": 16, "O_O_bonds": 0}, "structure_from_the_learned_potentials": {"cell_angstrom": [10.5, 10.5, 31.0], "elements": "Si O Si O O O O Si Si Si O Si Si O O O O O Si O O O Si Si O O Si O O Si Si O Si O O O O O Si O O Si O O O O O Si Si O O O O Si Si O O O O O O Si Si O O O O Si O Si O O O Hf Hf O Hf Hf O Hf Hf O O O O O O O O O Hf Hf Hf O O O O O O O Hf Hf Hf Hf O O O O Hf O O O Hf O O Hf O O O O O Hf O O O O O Hf O O O O Hf O Hf Hf Hf Hf O O O O O Hf O Ti Ti O Ti Ti O O O Ti O Ti O O O Ti Ti O O Ti O O O Ti O O O Ti O O O O O O Ti O", "tags": "111110010000110110011101010101100001001110000101001011000001110010111011222111211211211111222111121211121212111112122212112122121112111112111221111111111111111111111111111111111111", "positions_angstrom": [[8.916, 6.196, 12.894], [10.024, 2.373, 11.262], [2.897, 7.231, 11.703], [3.329, 4.685, 10.821], [7.255, 0.367, 10.198], [4.228, 0.771, 6.341], [3.615, 0.023, 8.695], [0.133, 6.37, 10.525], [8.544, 1.323, 6.457], [1.654, 8.799, 6.961], [7.317, 7.693, 6.438], [6.32, 3.353, 6.493], [6.339, 2.567, 15.576], [6.703, 3.221, 10.543], [10.498, 6.438, 8.882], [2.991, 6.103, 12.911], [0.323, 4.864, 11.195], [3.289, 8.769, 6.792], [4.272, 9.977, 7.31], [7.574, 9.632, 12.627], [2.452, 2.843, 11.99], [7.485, 4.304, 17.86], [1.027, 1.058, 6.172], [5.579, 3.268, 9.359], [3.034, 5.487, 8.358], [4.219, 2.504, 9.887], [7.544, 6.204, 7.081], [9.398, 6.89, 11.492], [8.376, 9.32, 8.321], [4.236, 9.752, 12.861], [10.097, 3.745, 12.099], [3.107, 3.1, 7.467], [0.102, 6.146, 7.302], [7.594, 2.522, 5.908], [7.888, 10.376, 6.041], [8.554, 4.538, 12.382], [9.104, 5.886, 6.774], [1.35, 9.315, 8.503], [2.814, 3.128, 10.452], [9.818, 0.038, 10.203], [1.498, 0.053, 15.647], [2.081, 4.222, 8.002], [1.308, 1.248, 7.778], [0.946, 4.78, 6.995], [2.177, 1.953, 5.394], [0.392, 2.414, 18.642], [8.712, 1.345, 8.101], [6.814, 0.285, 11.74], [7.343, 9.203, 7.041], [6.665, 4.953, 6.5], [7.229, 1.667, 12.501], [1.139, 9.95, 5.914], [5.221, 10.46, 11.781], [3.994, 5.649, 9.652], [8.544, 0.18, 9.225], [5.803, 9.532, 7.433], [6.145, 2.661, 7.971], [0.892, 7.412, 6.653], [7.179, 6.339, 8.659], [5.392, 3.548, 16.514], [1.635, 3.473, 9.384], [3.864, 1.682, 14.654], [2.012, 0.276, 8.889], [4.918, 3.121, 5.656], [0.018, 3.434, 13.609], [10.025, 1.533, 5.812], [1.723, 0.926, 10.347], [0.272, 0.924, 11.147], [5.308, 4.855, 9.228], [3.613, 2.255, 6.167], [4.014, 7.035, 10.48], [8.988, 1.795, 17.15], [2.03, 9.644, 23.757], [9.036, 7.973, 24.887], [0.297, 5.536, 23.279], [2.026, 5.091, 18.856], [9.023, 2.681, 22.725], [0.613, 1.042, 20.324], [9.046, 4.547, 23.785], [5.104, 2.071, 18.302], [5.946, 8.035, 21.204], [7.287, 6.728, 25.015], [7.21, 6.266, 21.381], [7.312, 1.065, 22.386], [5.534, 1.581, 24.462], [9.698, 9.823, 16.992], [7.081, 1.858, 19.175], [5.205, 8.827, 13.809], [0.066, 8.502, 14.461], [9.587, 10.396, 19.524], [3.777, 0.245, 24.294], [7.278, 0.245, 24.306], [5.534, 7.981, 24.881], [5.83, 10.074, 20.677], [3.817, 3.653, 22.243], [5.456, 1.953, 14.377], [8.86, 7.488, 18.911], [3.789, 9.167, 25.598], [5.131, 4.275, 19.071], [9.037, 1.577, 24.478], [0.01, 8.684, 18.581], [3.055, 9.928, 16.976], [3.894, 0.145, 20.657], [3.797, 5.54, 23.278], [3.34, 5.855, 21.177], [2.036, 1.581, 24.46], [4.291, 6.16, 17.279], [2.025, 7.074, 23.081], [9.639, 3.102, 15.36], [3.831, 1.099, 22.487], [7.876, 8.782, 21.124], [4.736, 2.169, 20.357], [1.992, 2.708, 22.79], [5.547, 4.553, 23.774], [7.575, 6.883, 13.464], [0.276, 0.243, 24.305], [5.527, 7.073, 23.075], [3.786, 6.726, 25.018], [0.137, 8.363, 20.595], [0.282, 9.163, 25.606], [9.828, 4.357, 17.045], [7.736, 0.26, 20.424], [7.276, 9.166, 25.606], [0.97, 2.54, 16.163], [2.046, 4.551, 23.776], [0.287, 6.722, 25.024], [7.264, 3.605, 22.235], [7.302, 5.537, 23.277], [0.404, 6.098, 21.388], [7.209, 9.744, 18.256], [0.268, 3.614, 22.384], [5.536, 9.646, 23.746], [3.367, 4.027, 20.111], [5.694, 7.53, 19.302], [9.1, 6.99, 20.895], [8.794, 3.05, 18.85], [5.558, 2.63, 22.657], [2.033, 7.976, 24.886], [3.2, 3.143, 14.377], [9.16, 2.097, 20.688], [0.336, 1.104, 22.425], [9.04, 7.07, 23.079], [9.03, 9.64, 23.76], [2.048, 7.652, 21.014], [4.055, 0.333, 18.611], [8.769, 5.829, 17.873], [7.958, 0.026, 16.806], [1.45, 7.193, 10.976], [0.295, 10.278, 14.299], [1.521, 3.732, 17.581], [3.887, 8.584, 21.246], [3.13, 8.742, 12.258], [5.236, 4.113, 12.718], [0.548, 6.994, 15.42], [1.376, 10.444, 18.181], [3.407, 4.249, 12.892], [10.088, 7.062, 16.913], [9.145, 5.068, 19.526], [9.99, 6.01, 14.107], [6.852, 3.408, 12.294], [2.556, 6.506, 17.513], [3.791, 1.142, 16.186], [1.94, 7.754, 18.891], [6.98, 8.57, 13.95], [2.065, 2.494, 20.722], [7.012, 6.582, 17.136], [9.605, 0.995, 14.972], [6.17, 8.198, 17.739], [0.541, 0.254, 12.571], [3.463, 0.425, 13.682], [7.632, 3.282, 14.933], [0.286, 0.948, 17.003], [7.381, 9.238, 15.611], [6.517, 1.358, 16.657], [3.087, 2.955, 18.147], [2.066, 7.956, 16.316], [4.71, 8.818, 16.921], [1.959, 10.108, 20.713], [5.773, 5.072, 17.574], [1.69, 5.364, 16.325]]}, "structure_after_r2SCAN": {"cell_angstrom": [10.5, 10.5, 31.0], "elements": "Si O Si O O O O Si Si Si O Si Si O O O O O Si O O O Si Si O O Si O O Si Si O Si O O O O O Si O O Si O O O O O Si Si O O O O Si Si O O O O O O Si Si O O O O Si O Si O O O Hf Hf O Hf Hf O Hf Hf O O O O O O O O O Hf Hf Hf O O O O O O O Hf Hf Hf Hf O O O O Hf O O O Hf O O Hf O O O O O Hf O O O O O Hf O O O O Hf O Hf Hf Hf Hf O O O O O Hf O Ti Ti O Ti Ti O O O Ti O Ti O O O Ti Ti O O Ti O O O Ti O O O Ti O O O O O O Ti O", "tags": "111110010000110110011101010101100001001110000101001011000001110010111011222111211211211111222111121211121212111112122212112122121112111112111221111111111111111111111111111111111111", "positions_angstrom": [[8.888, 6.252, 12.828], [10.043, 2.437, 11.174], [2.918, 7.323, 11.617], [3.353, 4.732, 10.805], [7.263, 0.404, 10.195], [4.228, 0.771, 6.341], [3.615, 0.023, 8.695], [0.145, 6.434, 10.503], [8.544, 1.323, 6.457], [1.654, 8.799, 6.961], [7.317, 7.693, 6.438], [6.32, 3.353, 6.493], [6.248, 2.69, 15.44], [6.728, 3.242, 10.517], [10.498, 6.438, 8.882], [3.022, 6.222, 12.845], [0.359, 4.937, 11.175], [3.289, 8.769, 6.792], [4.272, 9.977, 7.31], [7.563, 9.704, 12.628], [2.5, 2.894, 11.985], [7.374, 4.448, 17.747], [1.027, 1.058, 6.172], [5.594, 3.286, 9.347], [3.034, 5.487, 8.358], [4.246, 2.524, 9.903], [7.544, 6.204, 7.081], [9.418, 6.969, 11.466], [8.376, 9.32, 8.321], [4.217, 9.849, 12.794], [10.1, 3.805, 12.018], [3.107, 3.1, 7.467], [0.102, 6.146, 7.302], [7.594, 2.522, 5.908], [7.888, 10.376, 6.041], [8.562, 4.608, 12.296], [9.104, 5.886, 6.774], [1.35, 9.315, 8.503], [2.851, 3.167, 10.446], [9.817, 0.047, 10.203], [1.382, 0.16, 15.568], [2.081, 4.222, 8.002], [1.308, 1.248, 7.778], [0.946, 4.78, 6.995], [2.177, 1.953, 5.394], [0.277, 2.527, 18.522], [8.712, 1.345, 8.101], [6.826, 0.374, 11.737], [7.343, 9.203, 7.041], [6.665, 4.953, 6.5], [7.269, 1.743, 12.501], [1.139, 9.95, 5.914], [5.226, 10.605, 11.776], [4.023, 5.68, 9.616], [8.544, 0.18, 9.225], [5.803, 9.532, 7.433], [6.145, 2.661, 7.971], [0.892, 7.412, 6.653], [7.179, 6.339, 8.659], [5.304, 3.674, 16.372], [1.655, 3.485, 9.395], [3.787, 1.778, 14.556], [2.012, 0.276, 8.889], [4.918, 3.121, 5.656], [-0.006, 3.478, 13.526], [10.025, 1.533, 5.812], [1.724, 0.941, 10.338], [0.266, 0.974, 11.105], [5.312, 4.859, 9.207], [3.613, 2.255, 6.167], [4.031, 7.082, 10.41], [8.882, 1.931, 17.038], [1.905, 9.758, 23.61], [8.911, 8.086, 24.74], [0.172, 5.65, 23.132], [1.931, 5.207, 18.737], [8.899, 2.793, 22.582], [0.495, 1.147, 20.194], [8.92, 4.66, 23.637], [4.998, 2.188, 18.157], [5.818, 8.154, 21.053], [7.161, 6.841, 24.868], [7.088, 6.376, 21.235], [7.192, 1.183, 22.243], [5.409, 1.694, 24.314], [9.597, 9.962, 16.882], [6.971, 1.985, 19.037], [5.171, 8.894, 13.733], [-0.106, 8.589, 14.399], [9.469, 10.507, 19.397], [3.652, 0.359, 24.147], [7.153, 0.358, 24.159], [5.408, 8.095, 24.734], [5.705, 10.195, 20.552], [3.695, 3.77, 22.101], [5.38, 2.015, 14.268], [8.704, 7.632, 18.767], [3.663, 9.281, 25.45], [5.02, 4.399, 18.928], [8.911, 1.69, 24.33], [-0.099, 8.79, 18.435], [2.955, 10.045, 16.866], [3.769, 0.267, 20.527], [3.671, 5.653, 23.13], [3.237, 5.983, 21.042], [1.91, 1.694, 24.312], [4.18, 6.27, 17.11], [1.9, 7.187, 22.933], [9.548, 3.221, 15.241], [3.706, 1.224, 22.351], [7.749, 8.902, 20.989], [4.632, 2.294, 20.223], [1.874, 2.82, 22.648], [5.422, 4.667, 23.627], [7.534, 6.919, 13.394], [0.15, 0.356, 24.157], [5.402, 7.186, 22.928], [3.661, 6.839, 24.871], [0.013, 8.476, 20.439], [0.157, 9.276, 25.459], [9.708, 4.471, 16.939], [7.609, 0.371, 20.276], [7.15, 9.279, 25.459], [0.861, 2.653, 16.053], [1.92, 4.664, 23.629], [0.162, 6.835, 24.877], [7.14, 3.722, 22.093], [7.176, 5.651, 23.13], [0.271, 6.214, 21.249], [7.094, 9.888, 18.149], [0.147, 3.72, 22.249], [5.41, 9.759, 23.598], [3.274, 4.136, 19.977], [5.591, 7.661, 19.146], [8.971, 7.108, 20.744], [8.682, 3.189, 18.723], [5.437, 2.745, 22.511], [1.907, 8.09, 24.739], [3.166, 3.263, 14.329], [9.05, 2.218, 20.553], [0.214, 1.212, 22.286], [8.914, 7.183, 22.932], [8.905, 9.754, 23.613], [1.932, 7.797, 20.877], [3.954, 0.445, 18.49], [8.658, 5.962, 17.744], [7.858, 0.157, 16.696], [1.458, 7.273, 10.926], [0.155, 10.368, 14.248], [1.425, 3.85, 17.455], [3.776, 8.713, 21.124], [3.143, 8.848, 12.13], [5.265, 4.212, 12.694], [0.473, 7.098, 15.328], [1.275, 10.564, 18.096], [3.423, 4.365, 12.841], [10.04, 7.171, 16.854], [9.04, 5.208, 19.397], [9.934, 6.047, 14.065], [6.866, 3.488, 12.254], [2.456, 6.605, 17.398], [3.707, 1.259, 16.099], [1.854, 7.877, 18.764], [6.934, 8.607, 13.892], [1.962, 2.583, 20.583], [6.899, 6.704, 16.974], [9.478, 1.114, 14.884], [6.095, 8.338, 17.586], [0.518, 0.35, 12.554], [3.401, 0.481, 13.631], [7.538, 3.407, 14.794], [0.182, 1.092, 16.927], [7.288, 9.312, 15.561], [6.434, 1.488, 16.528], [2.985, 3.068, 18.033], [1.972, 8.067, 16.189], [4.624, 8.945, 16.791], [1.838, 10.203, 20.613], [5.666, 5.206, 17.431], [1.589, 5.469, 16.208]]}, "run_times": ["melt and quench of 2 cells with the learned potential PET-MAD, 64 runs (180 atoms): 2,387 to 5,662 s each on 4 vCPUs (AMD EPYC, Intel Xeon).", "r²SCAN relaxation, 128 runs (180 atoms): 97 to 650 s each on 16 vCPUs (AMD EPYC, Intel Xeon).", "HSE06 single point, 4 runs (180 atoms): 464 to 600 s each on 16 vCPUs (AMD EPYC)."]}